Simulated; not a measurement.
{"formula": "Mg2CdTeSe2", "space_group": "Cmc2_1", "property": "phonon spectrum", "method": {"name": "harmonic phonons by finite displacements in r²SCAN+rVV10", "program": "The DFT code for the forces and phonopy 4.13 for the interpolation, with our own scripts for the force constants and sums", "known_error": "In our tests of r²SCAN on insulators without moments, the highest optical frequency at Γ, without any longitudinal shift, was typically 1.3% from the measured one (91 crystals) and the entropy at 298 K 1.2% (62), with nine in ten within about 6 and 4%, but one soft polar mode was 30% too low."}, "notes": ["The force constants are from frozen waves at 6 distinct wavevectors, on a superlattice that is at least 14 Å across.", "The LO–TO splitting is from Born charges and ε∞ found by perturbation theory with r²SCAN.", "The optical frequencies at Γ are without the shift of the longitudinal modes.", "The sums over the modes are given whether or not the crystal survives to each temperature, and leave out anharmonicity and thermal expansion.", "An instability between the calculated wavevectors could be missed, as could a weak one to a uniform strain.", "The Debye temperature is that of a Debye spectrum with the same mean frequency, and can lie far from the usual one, which rests on the sound waves.", "The dispersion's lines are in the reciprocal axes of the conventional cell, and run from Γ up to the wave that doubles the primitive cell. A point with * is interpolated, which is least sure for the lowest branches, and can make a real mode imaginary. At ζ = 0 the longitudinal modes have their shift for that direction.", "Wavevectors q are in the reciprocal axes of the conventional cell.", "The values leave out spin–orbit coupling.", "The remaining notes are on the crystal's structure and ground state.", "The gap in r²SCAN+rVV10 is typically 20 to 30% too narrow, by our tests.", "With spin–orbit coupling a gap in r²SCAN+rVV10 is usually too narrow, so it needn't be nearer the real one than the gap without."], "structure": {"cell": {"a": 13.077, "b": 7.498, "c": 7.064}, "sites": [["Mg", "8b", 0.1778, 0.156, 0], ["Cd", "4a", 0, 0.3163, 0.4743], ["Te", "4a", 0, 0.3206, 0.8734], ["Se", "8b", 0.1733, 0.1613, 0.3641]], "relaxed_in": "r²SCAN+rVV10", "starting_structure": "a calculated one from the Alexandria database"}, "values": {"has_imaginary_modes": false, "highest_frequency_cm-1": 318, "optical_frequencies_at_gamma_cm-1": [39, 40, 56, 64, 72, 73, 76, 88, 91, 97, 124, 131, 139, 140, 143, 145, 159, 161, 166, 169, 174, 247, 248, 250, 252, 275, 275, 276, 277, 282, 285, 286, 295], "highest_longitudinal_frequency_at_gamma_cm-1": 318, "frequencies_at_zone_boundary_cm-1": {"q = (0, 0, 1/2)": [32, 32, 33, 33, 40, 40, 59, 59, 82, 82, 82, 82, 103, 103, 139, 139, 147, 147, 153, 153, 164, 164, 173, 173, 249, 249, 253, 253, 273, 273, 278, 278, 294, 294, 308, 308], "q = (1, 0, 0)": [35, 38, 39, 48, 50, 56, 57, 57, 77, 79, 82, 92, 93, 100, 130, 133, 141, 149, 151, 156, 158, 168, 171, 180, 248, 256, 259, 260, 273, 276, 276, 277, 278, 284, 299, 315], "q = (1/2, 1/2, 0)": [36, 37, 43, 45, 46, 49, 60, 65, 73, 74, 93, 94, 97, 97, 124, 138, 141, 143, 154, 157, 162, 165, 172, 177, 248, 249, 253, 262, 275, 275, 276, 277, 285, 290, 300, 305], "q = (1/2, 1/2, 1/2)": [39, 39, 48, 48, 51, 51, 62, 62, 71, 71, 72, 72, 122, 122, 124, 124, 143, 143, 147, 147, 167, 167, 176, 176, 246, 246, 264, 264, 274, 274, 276, 276, 300, 300, 302, 302], "q = (1, 0, 1/2)": [40, 40, 48, 48, 51, 51, 63, 63, 69, 69, 73, 73, 119, 119, 121, 121, 144, 144, 153, 153, 164, 164, 176, 176, 247, 247, 266, 266, 274, 274, 276, 276, 296, 296, 306, 306]}, "dispersion_cm-1": {"(ζ, 0, 0)": {"ζ = 0": [0, 0, 0, 39, 40, 57, 64, 72, 73, 76, 88, 91, 97, 124, 131, 139, 141, 143, 145, 159, 161, 166, 169, 183, 247, 250, 252, 261, 275, 275, 276, 277, 282, 286, 295, 313], "ζ = 1/2*": [21, 25, 44, 50, 52, 57, 61, 61, 65, 67, 84, 92, 94, 115, 130, 136, 141, 147, 148, 157, 160, 166, 171, 182, 246, 253, 256, 261, 274, 276, 276, 277, 281, 288, 294, 314], "ζ = 1": [35, 38, 39, 48, 50, 56, 57, 57, 77, 79, 82, 92, 93, 100, 130, 133, 141, 149, 151, 156, 158, 168, 171, 180, 248, 256, 259, 260, 273, 276, 276, 277, 278, 284, 299, 315]}, "(0, ζ, 0)": {"ζ = 0": [0, 0, 0, 39, 40, 57, 64, 72, 74, 76, 88, 91, 97, 124, 131, 140, 142, 143, 145, 161, 164, 166, 169, 174, 247, 248, 250, 258, 275, 275, 276, 277, 285, 286, 294, 318], "ζ = 1/2*": [35, 35, 37, 45, 46, 50, 58, 66, 70, 76, 87, 97, 98, 110, 117, 138, 142, 144, 156, 156, 162, 165, 171, 177, 248, 251, 252, 262, 274, 275, 277, 278, 282, 292, 296, 309], "ζ = 1": [35, 38, 39, 48, 50, 56, 57, 57, 77, 79, 82, 92, 93, 100, 130, 133, 141, 149, 151, 156, 158, 168, 171, 180, 248, 256, 259, 260, 273, 276, 276, 277, 278, 284, 299, 315]}, "(0, 0, ζ)": {"ζ = 0": [0, 0, 0, 40, 40, 57, 65, 72, 73, 76, 88, 91, 97, 125, 131, 139, 140, 143, 151, 159, 161, 168, 169, 174, 248, 249, 250, 252, 275, 276, 276, 282, 285, 286, 295, 316], "ζ = 1/4*": [19, 19, 37, 39, 43, 48, 65, 69, 71, 76, 80, 87, 87, 132, 133, 136, 147, 148, 149, 150, 164, 166, 170, 174, 248, 250, 251, 253, 274, 274, 276, 281, 289, 290, 300, 314], "ζ = 1/2": [32, 32, 33, 33, 40, 40, 59, 59, 82, 82, 82, 82, 103, 103, 139, 139, 147, 147, 153, 153, 164, 164, 173, 173, 249, 249, 253, 253, 273, 273, 278, 278, 294, 294, 308, 308]}}, "density_of_states": {"bin_width_cm-1": 20, "percent_of_modes": [0, 6, 12, 11, 6, 3, 7, 11, 11, 0, 0, 0, 8, 14, 7, 4]}, "mean_frequency_cm-1": 160, "mean_frequency_by_element_cm-1": {"Mg": 243, "Cd": 96, "Te": 103, "Se": 136}, "debye_temperature_of_the_mean_frequency_K": 306, "widest_gap_cm-1": 63, "branch_groups": [{"branches": 24, "range_cm-1": [0, 183], "kinetic_energy_percent": {"Se": 43, "Cd": 25, "Te": 24}}, {"branches": 4, "range_cm-1": [246, 267], "kinetic_energy_percent": {"Mg": 85}}, {"branches": 8, "range_cm-1": [273, 318], "kinetic_energy_percent": {"Mg": 82, "Se": 17}}], "zero_point_energy_meV_per_atom": 29.7, "vibrational_free_energy_meV_per_atom": {"50 K": 28, "100 K": 23, "200 K": 0, "298 K": -34, "600 K": -181, "1000 K": -435}, "vibrational_entropy_J_per_K_mol_atoms": {"50 K": 6.3, "100 K": 15.1, "200 K": 28.5, "298 K": 37.6, "600 K": 54.4, "1000 K": 67.0}, "isochoric_heat_capacity_J_per_K_mol_atoms": {"50 K": 9.2, "100 K": 16.2, "200 K": 21.8, "298 K": 23.4, "600 K": 24.5, "1000 K": 24.8}, "isochoric_specific_heat_at_298_K_J_per_g_K": 0.315, "mean_on_site_force_constant_N_per_m": {"Mg": 93, "Cd": 82, "Te": 104, "Se": 110}, "rms_displacement_along_one_axis_at_298_K_Å": {"Mg": 0.132, "Cd": 0.145, "Te": 0.126, "Se": 0.121}, "rms_displacement_along_one_axis_at_0_K_Å": {"Mg": 0.062, "Cd": 0.048, "Te": 0.043, "Se": 0.047}, "rms_displacement_by_axis_at_298_K_Å": {"Mg": {"a": 0.132, "b": 0.128, "c": 0.134}, "Cd": {"a": 0.138, "b": 0.145, "c": 0.151}, "Te": {"a": 0.12, "b": 0.127, "c": 0.132}, "Se": {"a": 0.122, "b": 0.119, "c": 0.123}}}, "ground_state": {"method": "r²SCAN+rVV10", "program": "dft", "energy_above_hull_meV_per_atom": 57, "magnetic_order": "none"}, "notes_on_the_results": {"notes": ["The zone's boundary is listed only where a wave doubles the cell. The softest mode there has 38% of its kinetic energy on Cd, 33% on Te and 23% on Se, and moves the atoms mostly along b. Cd moves furthest."]}, "run_times": {"this_property": ["r²SCAN+rVV10 single point (12 atoms, 128 k-points): 44 s on 4 vCPUs (AMD EPYC).", "r²SCAN+rVV10 single point, 88 runs: from 25 s (12 atoms, 128 k-points) to 2.5 min (24 atoms, 64 k-points) on 16 vCPUs (AMD EPYC), summing to 69 min.", "r²SCAN DFPT permittivity and Born charges with their ground state (12 atoms, 48 k-points, further k-points of its own for the field's response): 2.1 min on 4 vCPUs (Intel Xeon 6975P-C).", "phonopy, phonon spectrum and thermal properties from given force constants (12 atoms): 2 s on 4 vCPUs (AMD EPYC).", "phonopy, phonon density of states from given force constants (12 atoms): 3 s on 4 vCPUs (AMD EPYC).", "phonopy, phonon dispersion from given force constants (12 atoms): 1 s on 4 vCPUs (AMD EPYC).", "Together these used 19 vCPU-hours."]}}